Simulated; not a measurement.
{"formula": "NiW3(PO4)6", "space_group": "P1", "property": "band gap and magnetic moments under pressure", "method": {"name": "r²SCAN+U (U = 2.4 eV on Ni and 3 eV on W), from cells of slightly less and more volume with the shape and atoms relaxed, at 0 K", "program": "dft", "known_error": "In our tests of r²SCAN on nine mostly stiff crystals without moments, the gap's dE/d ln V was on average 1.0 eV from the measured one and its dE/dP 7 meV per GPa, though a soft crystal's error per GPa can be many times that, and those tests say nothing of a magnet's slopes."}, "notes": ["The slopes leave out spin–orbit coupling, which can change them.", "The remaining notes are on the crystal's structure and ground state.", "The gap in r²SCAN+U may be too narrow, but a U on Mo or W can also open a gap in a crystal that is really a metal.", "The magnetic orders were compared without spin–orbit coupling, which is strong on W, and can change which is lowest.", "r²SCAN+U can choose the wrong magnetic order, or give one to a crystal that really has none.", "With a U, an order of the d orbitals can distort a crystal far more than it really does."], "caution": "Some of these results are doubtful; see the notes after them.", "values": {"gap_slope_with_pressure_meV_per_GPa": null, "gap_slope_with_log_volume_eV": null, "least_direct_gap_slope_with_log_volume_eV": -0.07, "log_moment_slope_with_log_volume": 0.08, "hydrostatic_bulk_modulus_GPa": 58.6}, "structure": {"cell": {"a": 8.525, "b": 8.54, "c": 8.804, "alpha": 90.23, "beta": 118.53, "gamma": 119.93}, "sites": [["Ni", "1a", 0, 0, 0], ["W", "1a", 0.0025, 0.5053, 0.4963], ["W", "1a", 0.4221, 0.7126, 0.1411], ["W", "1a", 0.4276, 0.2123, 0.6481], ["P", "1a", 0.2086, 0.3844, 0.3141], ["P", "1a", 0.2123, 0.3237, 0.8211], ["P", "1a", 0.4906, 0.1113, 0.311], ["P", "1a", 0.4957, 0.8892, 0.8198], ["P", "1a", 0.9284, 0.8236, 0.3158], ["P", "1a", 0.9356, 0.6071, 0.8288], ["O", "1a", 0.0416, 0.2105, 0.1546], ["O", "1a", 0.0464, 0.1642, 0.8378], ["O", "1a", 0.0938, 0.4595, 0.3538], ["O", "1a", 0.1016, 0.5891, 0.9924], ["O", "1a", 0.1198, 0.3749, 0.6494], ["O", "1a", 0.1376, 0.989, 0.5017], ["O", "1a", 0.2818, 0.7511, 0.6348], ["O", "1a", 0.326, 0.1236, 0.1552], ["O", "1a", 0.3353, 0.3474, 0.4927], ["O", "1a", 0.3651, 0.281, 0.8062], ["O", "1a", 0.3735, 0.5112, 0.9881], ["O", "1a", 0.3869, 0.5544, 0.3025], ["O", "1a", 0.4496, 0.8606, 0.9699], ["O", "1a", 0.4559, 0.9115, 0.2783], ["O", "1a", 0.492, 0.1414, 0.488], ["O", "1a", 0.5277, 0.0861, 0.8005], ["O", "1a", 0.6751, 0.8813, 0.8463], ["O", "1a", 0.7102, 0.4386, 0.7875], ["O", "1a", 0.7192, 0.2543, 0.3582], ["O", "1a", 0.7412, 0.8335, 0.2858], ["O", "1a", 0.8787, 0.6311, 0.3488], ["O", "1a", 0.9277, 0.5435, 0.6581], ["O", "1a", 0.9626, 0.7913, 0.8459], ["O", "1a", 0.969, 0.8418, 0.1692]], "relaxed_in": "r²SCAN+U (U = 2.4 eV on Ni and 3 eV on W)", "starting_structure": "a calculated one from the Materials Project"}, "ground_state": {"method": "r²SCAN+U", "program": "dft", "energy_above_hull_meV_per_atom": 20, "band_gap_eV": 1.23, "band_gap_with_spin_orbit_eV": 1.11, "magnetic_order": "ferrimagnetic", "kind_of_order_is_decided_in_this_method": false}, "notes_on_the_results": {"notes": ["With 2% less and more volume (steps of 0.02 in ln V), and the shape and atoms relaxed, in the same magnetic order, the pressure changes by +1.18 and −1.17 GPa, which is a bulk modulus of 58.6 GPa. Each 1% of volume changes a by 0.27%, b by 0.26% and c by 0.39%, and the angles too.", "The r²SCAN+U gap changes by −3 meV when squeezed and by +12 meV when stretched. Those make no single slope. The squeezed side alone gives a dE/d ln V of 0.16 eV and the stretched side 0.59, and neither counts as a result.", "The least direct gap changes by +5 meV when squeezed and by +2 meV when stretched, so its dE/d ln V is −0.07 eV and its dE/dP is 1.2 meV per GPa. The two sides differ, so that slope is rough.", "The integral of the spin density's size, which is 0.13 μB per atom, changes by −0.14% when squeezed and by +0.18% when stretched, so d ln m/d ln V is 0.08.", "A slope of under 1 eV in the volume is within the method's error, so even its sign is unsure.", "The remaining notes are on the crystal's structure and ground state.", "The crystal's relaxation began in space group R3 with 34 atoms in the primitive cell, and didn't keep that symmetry."]}, "run_times": {"this_property": ["r²SCAN+U relaxation in a fixed cell, 11 runs (68 atoms, 60 k-points, spin-polarised): from 13 min (7 steps) to 20 min (10 steps) on 16 vCPUs (AMD EPYC), summing to 3.1 h.", "r²SCAN+U single point, 3 runs (34 atoms, 108 k-points, spin-polarised): 1.7 to 1.8 min each on 16 vCPUs (AMD EPYC), summing to 5.2 min.", "r²SCAN+U single point with band energies, 3 runs (34 atoms, 108 k-points, bands at 50 k-points, spin-polarised): 2.1 to 2.5 min each on 16 vCPUs (AMD EPYC), summing to 7.0 min.", "Together these used 53 vCPU-hours."]}}